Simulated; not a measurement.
{"formula": "CdP2O6", "space_group": "Pbca", "property": "orbital make-up of the electronic states", "method": {"name": "r²SCAN, with Löwdin's projections of the states", "program": "our DFT code", "known_error": "In our tests on 61 crystals, our DFT code and VASP agreed within 0.05 eV on a centre and 1 point on a share nine times in ten, but another choice of orbitals often changes a share by 10 to 60% of itself, and typically moves a centre by 0.1 eV, or by 0.3 for an early metal's d and 0.7 for a metal's p."}, "notes": ["Our DFT code projects the states on free atoms' orbitals, made orthogonal by Löwdin's method, and our own script averages over energy, so counts and shares are approximate.", "A shell's centre is the mean energy of the middle 80% of its filled states, over all its element's atoms, and its marks are the means around their 10% and 90% points. Its count includes its share of the bonds, so a formally empty shell has one too.", "What a shell has below the lowest energy that is counted, as in the 2s bands of N, O and F, is left out, so its count can be short.", "In our tests against measurement (in arXiv:1505.05245 and arXiv:2007.11150), r²SCAN put the d states of Zn and Cd 1.6 to 3.2 eV too high.", "Energies are from the valence-band top, and states are counted down to −12 eV, or −17 for Cd 4d. A shell may have gaps between its marks, so its centre is a mean and needn't be a level. Weight in a distant band can pull a mark far out, and the centre too.", "The shares of the highest filled and the lowest empty state are means over any states that are degenerate with them. Those within 0.3 eV can differ, since a flatter band nearby can outweigh that state.", "The remaining notes are on the crystal's structure and ground state.", "The gap in r²SCAN is typically 20 to 30% too narrow, by our tests."], "caution": "Some of these results are doubtful; see the notes after them.", "structure": {"cell": {"a": 7.043, "b": 9.642, "c": 13.689}, "sites": [["Cd", "8c", 0.0515, 0.008, 0.2063], ["P", "8c", 0.0838, 0.6988, 0.097], ["P", "8c", 0.1855, 0.7107, 0.8938], ["O", "8c", 0.0157, 0.7039, 0.3722], ["O", "8c", 0.1375, 0.6529, 0.6032], ["O", "8c", 0.1405, 0.598, 0.1757], ["O", "8c", 0.1422, 0.1845, 0.4121], ["O", "8c", 0.1584, 0.6341, 0.9968], ["O", "8c", 0.2439, 0.6002, 0.8223]], "relaxed_in": "r²SCAN", "starting_structure": "a calculated one from the Materials Project"}, "values": {"filled_shells": {"Cd 4d": {"electrons_per_atom": 10.0, "centre_eV": -5.45, "lower_mark_eV": -6.4, "upper_mark_eV": -3.3}, "P 3p": {"electrons_per_atom": 1.1, "centre_eV": -5.57, "lower_mark_eV": -9.7, "upper_mark_eV": -1.7}, "O 2p": {"electrons_per_atom": 5.1, "centre_eV": -2.8, "lower_mark_eV": -7.2, "upper_mark_eV": -0.4}}, "shares_within_0.3_eV_of_the_valence_band_top_percent": {"O 2p": 93, "Cd 4d": 4, "P 3p": 1, "the rest": 2}, "shares_within_0.3_eV_of_the_conduction_band_bottom_percent": {"O 2p": 6, "P 3p": 1, "the rest": 93}, "shares_of_the_highest_filled_state_percent": {"O 2p": 93, "Cd 4d": 5, "P 3p": 1, "the rest": 2}, "shares_of_the_lowest_empty_state_percent": {"O 2p": 4, "P 3p": 1, "the rest": 95}}, "ground_state": {"method": "r²SCAN", "program": "our DFT code", "energy_above_hull_meV_per_atom": 0, "magnetic_order": "none"}, "notes_on_the_results": {"notes": ["The rest of the states lies in shells that aren't named, such as most elements' outer s, or in no orbital, as between the atoms. At the conduction-band bottom it is so large that the named shells are a poor description. Most metals' empty p shells aren't projected on, so their neighbours' counts and shares take in part of that weight."]}, "run_times": {"this_property": ["Our DFT code, r²SCAN single point with density of states (72 atoms, 36 k-points, 192-point k-mesh for the density of states): 5.2 min on 16 vCPUs (Intel Xeon)."]}}